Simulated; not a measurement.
{"formula": "Ag2O", "space_group": "Pn-3m", "property": "point defect", "of": {"defect": "interstitial Ag"}, "method": {"name": "r²SCAN supercell at one k-point, searched from several starting structures in PBEsol, corrected for its size, and set against HSE06's band edges", "program": "VASP 6.6.1, with our DFT code for the band edges and the permittivity, and pydefect 0.10.1 for the correction", "known_error": "This sort of defect wasn't checked systematically, but donors' levels deeper than 0.1 eV were 0.4 eV from measured ones on average, and anion vacancies' 0.6 eV; formation energies were 0.5 eV off for Schottky and Frenkel pairs, nearly all in halides, and a like calculation of neutral oxygen vacancies was 0.8 eV off."}, "notes": ["Where Ag has a partly filled d or f shell, its levels are less sure, since r²SCAN misplaces such a shell.", "Only the nearest neighbours are listed, so longer bonds may be left out.", "The remaining notes are on the crystal's structure and ground state.", "r²SCAN puts Cu's and Ag's filled d levels too high, so such a compound's gap is typically 0.8 to 1.5 eV too narrow, and can close."], "caution": "Some of these results are doubtful; see the notes after them.", "values": {"stable_charges": null, "transition_levels": null, "formation_energy_with_fermi_level_at_valence_band_top_eV": null, "formation_energy_with_fermi_level_in_mid_gap_eV": null}, "structure": {"origin_choice": 2, "cell": {"a": 4.757}, "sites": [["Ag", "4b", 0, 0, 0], ["O", "2a", 0.25, 0.25, 0.25]], "relaxed_in": "r²SCAN", "starting_structure": "a measured one from the Crystallography Open Database"}, "ground_state": {"method": "r²SCAN", "program": "our DFT code", "energy_above_hull_meV_per_atom": 0, "magnetic_order": "none"}, "notes_on_the_results": {"notes": ["Charges from +3 to −1 were calculated, in a supercell of 48 atoms whose images lie 9.5 Å apart. There, at one mean-value k-point, away from Γ, VASP relaxed ten defect structures with PBEsol, and then, with r²SCAN, the best at each charge that the defect held. A relaxation stops, often at its first step in the second functional, once it is predicted to gain under 4 meV more in the first or 8 meV in the second, and that gain is counted. One that runs out of steps may have up to 50 meV left. The size correction (after Kumagai and Oba) uses a static permittivity of 6.9, from our DFT code's perturbation theory with r²SCAN. That functional gives this crystal a direct gap of only 0.24 eV, so the permittivity is a rough one, from a coarse k-mesh that avoids the points of high symmetry.", "The band edges are HSE06's, by our DFT code, 1.1 eV apart. Aligned by the mean electrostatic potential, HSE06's valence-band top lies 0.60 eV below r²SCAN's, and its conduction-band bottom 0.30 eV above r²SCAN's, whose gap is 0.24 eV with the supercell's settings. Unless it is said below, a deep level stays put while those edges move, so its depth changes by that edge's shift.", "The defect's levels aren't settled, since at a charge of −1 the whole cell rearranged. Started from the same rearrangement, the perfect supercell gains nothing that matters in PBEsol, so the rearrangement is the defect's own, and reaches too far for this cell.", "The study goes on without counting those runs of the defect, so none of the numbers below is settled. That leaves no calculated state at a charge of −1, though one there may be stable. It may lie far lower, so any formation energy below may be far too high, and any charge beyond those that were calculated is a guess. As the Fermi level rises through the gap, the defect's charge goes from +1 to 0. (+1/0) is shallow: no deeper state of its electron was found, and a hydrogen-like model with a calculated band mass of 0.53 free-electron masses binds it by roughly 0.15 eV.", "At a charge of +1, it has 2 O at 2.50 Å and 6 Ag at 2.73 Å.", "Formation energy, not settled: 0.96 eV with the Fermi level in mid-gap (0.39 eV at the valence-band top and 1.38 eV at the conduction-band bottom), with a chemical potential, counted from the element at 0 K, of −0.07 eV for Ag, in equilibrium with solid Ag₃O from the Materials Project. By these energies the crystal can't form from O₂ at 1000 K and 1 bar (−1.10 eV for O), so the growth that needs the least of that gas is taken, whether or not it is the best.", "These further numbers aren't settled. A state at a charge of −1 isn't counted, since the whole cell rearranged. If it is counted, then by r²SCAN's own states, at +1, 0 and −1, the uncounted state at a charge of −1 misses being stable by 0.37 eV. A carrier in a wide orbital is counted from its band edge there, and moves with it from r²SCAN to HSE06. The energy of so spread an electron depends on the cell. At its one k-point, the perfect crystal's lowest empty level lies 0.49 eV above the conduction-band bottom."]}, "run_times": {"this_property": ["Our DFT code, r²SCAN single point (6 atoms, 5×5×5 k-mesh): 7 s on 4 vCPUs (Intel Xeon).", "Our DFT code, HSE06 single point (6 atoms, 128 k-points): 10 s on 16 vCPUs (AMD EPYC).", "Our DFT code, r²SCAN single point with band energies (6 atoms, 256 k-points, bands at 4 k-points): 9 s on 4 vCPUs (Intel Xeon).", "Our DFT code, r²SCAN DFPT permittivity and Born charges with their ground state (6 atoms, 5×5×5 k-mesh): 2.3 min on 4 vCPUs (Intel Xeon).", "Our DFT code, r²SCAN DFPT Γ-point phonons with their ground state (6 atoms, 5×5×5 k-mesh): 10 min on 4 vCPUs (Intel Xeon).", "pydefect, finite-size charge corrections, 10 runs: 2 to 3 s each on 4 vCPUs (Intel Xeon), summing to 23 s.", "Its runs, timed or not, include those on the perfect crystal, and any on an element, but not those behind its hull of competing phases."]}}